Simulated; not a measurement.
{"formula": "LiIO3", "space_group": "P6_3", "property": "effective masses", "method": {"name": "r²SCAN without spin–orbit coupling or phonons, as the bare bands' conductivity masses, averaged over each edge's carriers at 300 K", "program": "The DFT code and BoltzTraP2 26.3.1", "known_error": "We have no test on bands as narrow as its holes', whose masses depend strongly on the functional, and whose real carriers often hop as small polarons, while in our tests the electrons' masses of 12 semiconductors were 8% off HSE06's."}, "notes": ["A carrier's mass is the harmonic mean over directions.", "The distance to the next band is the least at one k-point, among the states within 0.1 eV of the edge.", "Spin–orbit coupling on its heavy atoms can change the masses markedly.", "Coordinates of k are in the reciprocal axes of the conventional cell.", "The remaining notes are on the crystal's structure and ground state.", "The gap in r²SCAN is typically 20 to 30% too narrow, by our tests."], "caution": "Some of these results are doubtful; see the notes after them.", "structure": {"cell": {"a": 5.477, "c": 5.142}, "sites": [["Li", "2a", 0, 0, 0], ["I", "2b", "1/3", "2/3", 0.0716], ["O", "6c", 0.0956, 0.7551, 0.2376]], "relaxed_in": "r²SCAN", "starting_structure": "a measured one from the Crystallography Open Database"}, "values": {"electron_mass_mₑ": 1.1, "electron_masses_by_direction_mₑ": {"in the ab plane": 1.2, "along c": 0.9}, "electron_density_of_states_mass_mₑ": 1.6, "effective_density_of_conduction_states_at_300_K_per_cm3": 5.3e+19, "conduction_bottom_at": "K", "distance_to_the_next_conduction_band_eV": 0.83, "hole_mass_mₑ": 6.1, "hole_masses_by_direction_mₑ": {"in the ab plane": 5.7, "along c": 7.0}, "hole_density_of_states_mass_mₑ": 16, "effective_density_of_valence_states_at_300_K_per_cm3": 1.6e+21, "valence_top_at": "near k = (0.23, 0.06, 0)", "distance_to_the_next_valence_band_eV": 0.0}, "ground_state": {"method": "r²SCAN", "program": "dft", "energy_above_hull_meV_per_atom": 0, "magnetic_order": "none"}, "notes_on_the_results": {"notes": ["HSE06 puts the valence top near k = (0, 0, 0.25), so the holes' masses may differ from these."]}, "run_times": {"this_property": ["r²SCAN single point with band energies, 3 runs (10 atoms, 5×5×5 k-mesh): from 5 s (bands at 1 k-point) to 12 s (bands at 60 k-points) on 4 vCPUs (AMD EPYC), summing to 24 s.", "r²SCAN single point with band energies, 4 runs (10 atoms, 5×5×5 k-mesh): from 7 s (bands at 248 k-points) to 11 s (bands at 320 k-points) on 16 vCPUs (AMD EPYC), summing to 37 s.", "BoltzTraP2, band interpolation and Boltzmann transport (10 atoms, 5 bands, 559 irreducible k-points): 49 s on 4 vCPUs (AMD EPYC).", "Together these used 15 vCPU-minutes."]}}